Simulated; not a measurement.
{"material": "amorphous C₄₆Si₃₅B₁₁N₈ at 2.866 g/cm³", "nominal_atomic_percent": {"B": 11.0, "C": 46.0, "N": 8.0, "Si": 35.0}, "how_its_cells_were_made": "Learned potentials (NEPs) cooled 6 melts of about 100 atoms (starting temperature 3700 to 4600 K) at 9.2 to 32 K/ps, at the stated density. Of several coolings of each, the amorphous one of lowest energy was annealed by the learned potential PET-MAD. The amorphous ones were 5 from NEP89 and 1 from the NEP fitted to PBEsol. VASP, in r²SCAN+rVV10 without spin, then relaxed each glass's atoms at 0 K. Springs hindered gas molecules from forming while it was hot. The density is an input. So fast a quench leaves far more dangling bonds than a real film has, and the composition may really crystallise or unmix.", "cell": "Number 3 of 6. One cell's values scatter about the glass's.", "atoms_in_the_cell": {"B": 10, "C": 45, "N": 8, "Si": 34}, "structure": {"method": "A learned potential's quench, last relaxed in r²SCAN+rVV10 by our DFT code.", "cubic_cell_side_angstrom": 9.98, "positions_angstrom": {"B": [[4.61, 6.22, 2.02], [1.8, 5.64, 7.92], [1.57, 4.55, 5.17], [2.65, 9.68, 5.32], [3.24, 2.35, 9.67], [2.38, 7.98, 8.6], [3.65, 1.58, 3.15], [6.41, 1.97, 9.21], [8.24, 9.41, 1.2], [6.08, 0.67, 7.65]], "C": [[5.82, 4.69, 9.74], [8.46, 4.67, 2.85], [2.82, 5.46, 4.8], [5.08, 9.44, 7.6], [0.41, 4.93, 7.92], [6.15, 6.67, 2.23], [2.73, 0.74, 6.51], [3.58, 8.07, 9.81], [5.79, 2.26, 7.69], [6.69, 9.88, 4.83], [2.72, 4.84, 8.91], [7.83, 2.51, 9.67], [8.02, 2.23, 5.04], [6.22, 8.21, 2.38], [6.64, 2.26, 2.02], [7.57, 4.92, 7.23], [8.33, 4.19, 1.51], [4.52, 3.11, 7.48], [6.64, 7.94, 9.73], [6.7, 8.93, 1.05], [9.91, 4.9, 4.83], [8.84, 9.64, 2.63], [0.02, 9.58, 5.86], [3.47, 7.32, 2.37], [7.62, 0.25, 7.65], [1.55, 9.81, 1.57], [4.78, 6.42, 7.43], [9.21, 4.0, 3.85], [2.14, 2.08, 2.91], [1.99, 7.07, 7.31], [6.17, 4.94, 4.96], [8.39, 5.21, 0.35], [4.52, 2.38, 4.36], [9.04, 9.61, 9.87], [4.34, 0.41, 2.26], [1.65, 9.32, 8.51], [1.15, 1.28, 2.02], [3.64, 6.92, 0.89], [4.45, 4.68, 2.5], [2.56, 3.33, 8.7], [8.01, 2.74, 1.25], [1.13, 9.94, 4.7], [1.76, 3.15, 5.79], [3.84, 8.58, 4.99], [9.27, 2.52, 4.02]], "N": [[0.83, 7.39, 3.52], [1.76, 5.08, 1.96], [0.17, 1.76, 7.92], [3.49, 0.95, 9.52], [8.06, 7.22, 4.23], [0.89, 7.08, 0.11], [9.07, 7.39, 8.06], [3.74, 2.98, 0.85]], "Si": [[5.29, 3.62, 1.28], [3.41, 0.11, 8.04], [7.51, 8.76, 3.6], [9.66, 6.73, 4.58], [6.37, 1.72, 4.0], [7.47, 4.24, 9.0], [0.67, 9.12, 3.08], [9.25, 5.29, 6.59], [7.19, 5.86, 3.54], [8.18, 0.47, 5.87], [4.45, 8.66, 3.09], [8.02, 8.65, 8.66], [5.51, 8.82, 5.85], [1.09, 3.18, 7.6], [2.84, 3.73, 2.12], [8.79, 1.19, 8.83], [9.64, 6.15, 9.27], [3.27, 9.77, 0.85], [5.86, 0.81, 1.07], [6.99, 3.54, 6.07], [5.08, 7.93, 8.67], [0.26, 7.75, 6.73], [3.36, 6.86, 6.05], [1.08, 1.93, 4.46], [6.28, 6.23, 6.38], [1.02, 0.43, 7.21], [4.53, 4.38, 4.25], [9.31, 1.55, 2.35], [2.19, 6.35, 3.2], [6.72, 6.21, 0.54], [3.49, 2.39, 6.03], [0.77, 8.96, 0.09], [4.5, 4.83, 8.41], [2.21, 5.9, 0.49]]}}, "density": {"method": "It's an input.", "g_per_cm3": 2.87}, "pressure": {"method": "The static pressure at that density, in r²SCAN+rVV10 by our DFT code.", "known_error": "It was within 1.5 GPa of VASP's in 19 films. It depends on the quench, and isn't a prediction of a deposited film's stress.", "gpa": -5.2}, "thermal_conductivity": {"method": "Calculated by the harmonic theory of Allen and Feldman, in r²SCAN+rVV10 without spin, by our plane-wave PAW DFT code. That relaxed the cell's atoms again at its volume, to 0.003 eV/Å, and found its force constants by perturbation theory, at 500 eV and the k-point (¼, ¼, ¼). They were interpolated to 4×4×4 wavevectors, with the long-ranged forces of the Born charges. A mode's diffusivity sums its couplings to the others by the heat flux, and we gave that sum's delta function a Gaussian's standard deviation of 2 meV, which is four spacings of the lower half of the modes. The modes have Bose–Einstein statistics, and the structure is frozen at every temperature. Anharmonicity, the long free paths of sound waves, any electrons' heat and a film's interfaces are left out.", "known_error": "It failed its check, and can read far too low. For 17 films of silicon nitride, silicon and carbon at room temperature, it gave a median 0.7 of the measured value, and 0.4 to 1.0 for eight in ten. It told them apart no better than one constant does. Hydrogenated silicon came out at a third of the measured value, and a bulk diamond-like carbon at under a tenth. Three carbon films read 0.8 to 1.5 at room temperature, and 0.4 to 0.9 at 100 K.", "cautions": ["Some of these results are doubtful; see the notes after them."], "at_300_k_w_per_m_k": 1.41, "along_x_y_and_z_at_300_k_w_per_m_k": [1.34, 1.53, 1.36], "by_temperature_w_per_m_k": {"100 K": 0.528, "150 K": 0.86, "200 K": 1.11, "250 K": 1.28, "300 K": 1.41, "400 K": 1.57, "500 K": 1.66, "600 K": 1.72}, "notes_on_the_results": {"cautions": ["In this cell, halving or doubling the Gaussian changes the value at 300 K by 13%.", "In this cell, halving or doubling the Gaussian changes the value at 100 K by 29%."]}}, "dielectric_response": {"method": "Perturbation theory in r²SCAN+rVV10 by our DFT code, on a shifted 2×2×2 mesh, with the ions' part from the harmonic modes at Γ. One soft mode can dominate that part in a cell.", "known_error": "These weren't checked against measurements, and defect levels in a quenched cell's gap can inflate them. In 16 cells the electronic constant was a median 7% above that of a method in VASP, and the static one 11%.", "electronic_dielectric_constant": 9.68, "static_dielectric_constant": 14.9, "mean_born_charges_e": {"B": 1.55, "C": -1.96, "N": -2.96, "Si": 2.84}}, "run_times": ["r²SCAN+rVV10 relaxation, perturbation theory with a field and Allen–Feldman sums in our DFT code (97 atoms): 479 s on 16 vCPUs (AMD EPYC)."]}